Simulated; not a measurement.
{"formula": "Nb2O5", "space_group": "I4/mmm", "property": "electric field gradients and quadrupole couplings", "method": {"name": "r²SCAN", "program": "dft", "known_error": "In our tests on 74 crystals, 83 quadrupole couplings of various elements lay typically 10% from the measured ones, and within 25% four times in five, though small ones can be far off."}, "notes": ["The gradients are for atoms at rest. Vzz is the tensor's principal value of largest size. A coupling is the size of eQVzz/h, for the isotope's tabulated quadrupole moment Q (Stone, IAEA, INDC(NDS)-0833, 2021). A site's number counts its element's sites in the structure's order.", "The remaining notes are on the crystal's structure and ground state.", "A real form can lie above another if it is made at high pressure or temperature. DFT can also misrank two forms, as r²SCAN puts rutile above anatase, and hcp Co above bcc.", "The gap in r²SCAN is typically 20 to 30% too narrow, by our tests."], "caution": "Some of these results are doubtful; see the notes after them.", "structure": {"cell": {"a": 20.457, "c": 3.802}, "sites": [["Nb", "8i", 0.1313, 0, 0], ["Nb", "8i", 0.4003, 0, 0], ["Nb", "16l", 0.1351, 0.2662, 0], ["O", "8h", 0.0698, 0.0698, 0], ["O", "8h", 0.2061, 0.2061, 0], ["O", "8j", 0.0665, 0.5, 0], ["O", "8j", 0.3554, 0.5, 0], ["O", "16l", 0.0693, 0.2099, 0], ["O", "16l", 0.0687, 0.3475, 0], ["O", "16l", 0.2104, 0.3513, 0]], "relaxed_in": "r²SCAN", "starting_structure": "a calculated one from the Materials Project"}, "values": {"sites": {"Nb1": {"Vzz_1e21_V_per_m2": -13.0, "asymmetry": 0.14, "Vzz_axis": "along c (towards a neighbouring O)", "isotope": "93Nb", "quadrupole_coupling_size_MHz": 101, "highest_NQR_line_MHz": 16.8}, "Nb2": {"Vzz_1e21_V_per_m2": 4.68, "asymmetry": 0.12, "Vzz_axis": "at right angles to c", "isotope": "93Nb", "quadrupole_coupling_size_MHz": 36.2, "highest_NQR_line_MHz": 6.02}, "Nb3": {"Vzz_1e21_V_per_m2": 3.44, "asymmetry": 0.45, "Vzz_axis": "at right angles to c", "isotope": "93Nb", "quadrupole_coupling_size_MHz": 26.6, "highest_NQR_line_MHz": 4.36}, "O1": {"Vzz_1e21_V_per_m2": -2.29, "asymmetry": 0.64, "isotope": "17O", "quadrupole_coupling_size_MHz": 1.42, "highest_NQR_line_MHz": 0.398}, "O2": {"Vzz_1e21_V_per_m2": -2.39, "asymmetry": 0.86, "isotope": "17O", "quadrupole_coupling_size_MHz": 1.48, "highest_NQR_line_MHz": 0.399}, "O3": {"Vzz_1e21_V_per_m2": -3.06, "asymmetry": 0.97, "isotope": "17O", "quadrupole_coupling_size_MHz": 1.89, "highest_NQR_line_MHz": 0.503}, "O4": {"Vzz_1e21_V_per_m2": 1.58, "asymmetry": 0.74, "isotope": "17O", "quadrupole_coupling_size_MHz": 0.976, "highest_NQR_line_MHz": 0.27}, "O5": {"Vzz_1e21_V_per_m2": 0.58, "asymmetry": 0.96, "isotope": "17O", "quadrupole_coupling_size_MHz": 0.361, "highest_NQR_line_MHz": 0.096}, "O6": {"Vzz_1e21_V_per_m2": -2.41, "asymmetry": 0.31, "isotope": "17O", "quadrupole_coupling_size_MHz": 1.49, "highest_NQR_line_MHz": 0.44}, "O7": {"Vzz_1e21_V_per_m2": 3.28, "asymmetry": 0.31, "isotope": "17O", "quadrupole_coupling_size_MHz": 2.03, "highest_NQR_line_MHz": 0.598}}}, "ground_state": {"method": "r²SCAN", "program": "dft", "energy_above_hull_meV_per_atom": 16, "magnetic_order": "none"}, "notes_on_the_results": {"notes": ["By Löwdin's projections, Nb1's d orbitals hold 2.94 electrons, and dxy + dx²−y² − (dxz + dyz)/2 − dz² is −0.11, with z along the axis of Vzz; Nb2's d orbitals hold 3.12 electrons, and dxy + dx²−y² − (dxz + dyz)/2 − dz² is 0.00, with z along the axis of Vzz; Nb3's d orbitals hold 3.00 electrons, and dxy + dx²−y² − (dxz + dyz)/2 − dz² is +0.07, with z along the axis of Vzz. These counts move charge from anions to cations, so they compare only between sites with like neighbours, and to about 0.03 electron. A positive imbalance makes Vzz more positive, but uneven p orbitals, which aren't counted, often outweigh it.", "Where the asymmetry is near 1, Vzz's sign and axis say little.", "The remaining notes are on the crystal's structure and ground state.", "The crystal lies 16 meV per atom above another structure of this formula, a measured one (COD 1528678) in space group C2/c."]}, "run_times": {"this_property": ["r²SCAN single point with electric field gradients (56 atoms, 80 k-points): 22 s on 16 vCPUs (AMD EPYC).", "r²SCAN single point (56 atoms, 80 k-points): 35 s on 16 vCPUs (AMD EPYC).", "Together these used 15 vCPU-minutes."]}}